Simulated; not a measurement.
{"formula": "RuNbO4", "space_group": "I4_1md", "property": "surface energy and work function", "of": {"face": "(1 1 0)", "termination": "2 O, with RuNb at 0.99 Å beneath it as cut"}, "method": {"name": "r²SCAN on a slab", "program": "dft", "known_error": "In our r²SCAN tests on four faces of Fe and Ni, work functions were 0.25 to 1.0 eV too low, and Fe's mean surface energy matched measurement; other magnets' are untested."}, "notes": ["Those differ slightly, which adds to the error of any difference between the runs, and can by itself fail a check.", "The slab was started in the crystal's magnetic order, and no other was tried at the face.", "The surface stress is rough: in our test on one face of a metal, it went from 0.8 to 1.9 N/m with the mesh and the thickness.", "The moments are sizes, for each element's outermost atoms, however deep those lie. Each is within a sphere whose radius is about 0.4 of its atom's shortest bond, so a change in that bond at the face changes the value by that alone.", "The cut breaks 7.2 Nb–O (2.03 Å) and 7.2 Ru–O (1.95 Å) bonds per nm², for the two new faces together.", "The slab is bare and stoichiometric. A learned potential (PET-OMat) chose its cut and starting positions, from which r²SCAN relaxed it. A reconstruction may have been missed, and no other thickness was tried.", "The remaining notes are on the crystal's structure and ground state.", "Without a U, r²SCAN can turn an insulating oxide or halide with moments into a metal.", "r²SCAN can give a metal moments that are too large, or that the real one lacks, and can choose the wrong order."], "caution": "The crystal's structure or ground state is in some doubt; see the notes after the results.", "values": {"surface_energy_J_per_m2": 1.38, "work_function_eV": 6.23, "tensile_surface_stress_averaged_over_directions_N_per_m": -1.3, "outer_atoms_move_out_from_slab_middle_A": {"O": 0.06}, "moment_within_spheres_of_topmost_atoms_μB": {"Ru": 0.7}, "their_moment_within_spheres_in_the_crystal_μB": {"Ru": 0.59}}, "structure": {"cell": {"a": 6.793, "c": 5.811}, "sites": [["Ru", "4a", 0, 0, 0], ["Nb", "4a", 0, 0, 0.4724], ["O", "8b", 0, 0.2008, 0.7389], ["O", "8b", 0, 0.2126, 0.2523]], "relaxed_in": "r²SCAN", "starting_structure": "a calculated one from the Alexandria database", "slab": {"atoms": 36, "thickness_A": 14.4, "surface_cell": {"a": 5.61, "b": 5.61, "gamma": 117.7}}}, "ground_state": {"method": "r²SCAN", "program": "dft", "energy_above_hull_meV_per_atom": 18, "magnetic_order": "ferromagnetic"}, "notes_on_the_results": {"notes": ["The remaining notes are on the crystal's structure and ground state.", "The ground state leaves out spin–orbit coupling, which is strong on Ru, and can change or remove the moments, and with them the order and any gap."]}, "run_times": {"this_property": ["The learned potential PET-OMat, first guess at the structure, which DFT may not use (12 atoms): 9 s on 4 vCPUs (AMD EPYC).", "The learned potential PET-OMat, screening and relaxations of candidate slabs, 3 runs (at most 96 atoms): from 74 s (1 face) to 3.8 min (13 faces) on 16 vCPUs, summing to 7.3 min.", "r²SCAN relaxation in a fixed cell (48 atoms, 42 k-points, spin-polarised, cell with vacuum, 8 steps): 3.5 min on 16 vCPUs (AMD EPYC).", "r²SCAN single point, 2 runs (spin-polarised): 2.6 min (48 atoms, 80 k-points, cell with vacuum) and 3.1 min (24 atoms, 750 k-points) on 16 vCPUs (AMD EPYC).", "r²SCAN single point, 3 runs (12 atoms, spin-polarised): from 5.1 min (1,600 k-points) to 12 min (1,500 k-points) on 4 vCPUs (Intel Xeon), summing to 23 min.", "r²SCAN relaxation in a fixed cell, 3 runs (spin-polarised, cell with vacuum): from 1.9 min (36 atoms, 49 k-points, 8 steps) to 20 min (72 atoms, 28 k-points, 9 steps) on 16 vCPUs, summing to 25 min.", "r²SCAN single point, 3 runs (spin-polarised, cell with vacuum): from 90 s (36 atoms, 100 k-points) to 22 min (72 atoms, 50 k-points) on 16 vCPUs, summing to 26 min.", "Together these used 20 vCPU-hours.", "These runs were for 4 cuts of its faces together."]}}